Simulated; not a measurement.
{"formula": "CaIrInSn", "space_group": "Amm2", "property": "plasma frequency and Fermi velocity", "method": {"name": "r²SCAN", "program": "The DFT code and BoltzTraP2 26.3.1", "known_error": "In our tests on 28 metals, its plasma frequencies missed the measured ones by 13% in the median and were mostly too high, most of all in the magnets Fe and FeSn, at 1.7 and 2.6 times the measured."}, "notes": ["BoltzTraP2 interpolated the bands from 505 irreducible k-points. The sums over the Fermi surface are at 300 K, without spin–orbit coupling. The plasma frequency is Drude's, unscreened. All electrons are taken to have one mean free path λ, which isn't calculated. Correlations that make electrons heavier are left out."], "structure": {"cell": {"a": 7.695, "b": 4.35, "c": 10.672}, "sites": [["Ca", "2a", 0, 0, 0], ["Ca", "2b", 0.5, 0, 0.134], ["Ir", "2a", 0, 0, 0.2783], ["Ir", "2b", 0.5, 0, 0.8513], ["In", "4c", 0.3007, 0, 0.423], ["Sn", "4c", 0.2009, 0, 0.7171]], "relaxed_in": "r²SCAN", "starting_structure": "a calculated one from the Open Quantum Materials Database"}, "values": {"plasma_frequency_eV": 4.25, "rms_fermi_velocity_1e5_m_per_s": 6.2, "resistivity_times_mean_free_path_1e-16_ohm_m2": 17.5, "lowest_plasma_frequency_eV": 3.32, "highest_plasma_frequency_eV": 4.96, "resistivity_times_mean_free_path_along_best_axis_1e-16_ohm_m2": 13.0, "resistivity_times_mean_free_path_along_worst_axis_1e-16_ohm_m2": 27.2}, "ground_state": {"method": "r²SCAN", "program": "dft", "energy_above_hull_meV_per_atom": 0, "magnetic_order": "none"}, "notes_on_the_results": {"notes": ["The plasma frequency is 4.96 eV along b, 4.29 along a and 3.32 along c, with a root mean square of 4.25. On their own k-mesh, these sums have 0.40 states per eV and atom at the Fermi level.", "The resistivity times λ is 13.0 × 10⁻¹⁶ Ω m² along b, 17.3 along a and 27.2 along c, with a harmonic mean of 17.5."]}, "run_times": {"this_property": ["r²SCAN single point with band energies (8 atoms, 240 k-points, bands at 90 k-points): 38 s on 4 vCPUs (AMD EPYC).", "r²SCAN single point with band energies, 4 runs (8 atoms, 240 k-points): from 20 s (bands at 505 k-points) to 28 s (bands at 320 k-points) on 16 vCPUs (AMD EPYC), summing to 95 s.", "BoltzTraP2, band interpolation and Boltzmann transport, 3 runs (8 atoms, 5 bands): from 4 s (228 irreducible k-points) to 6 s (505 irreducible k-points) on 4 vCPUs (AMD EPYC), summing to 15 s.", "Together these used 29 vCPU-minutes."]}}